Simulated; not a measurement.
{"formula": "NaNdFeWO6", "space_group": "P2_1", "property": "magnetic ordering temperature, exchange couplings and magnons", "method": {"name": "r²SCAN+U (U = 2.5 eV on Fe and 3 eV on W) fit to collinear orders' energies, with a classical Monte Carlo", "program": "Our DFT code and UppASD 6.0.2", "known_error": "On oxides and fluorides with a U it was mostly too low, and came within a quarter of the measured ordering temperature for 7 of 9 in our first test but only 1 of 11 in a second, where it gave 0.1 to 2 times the measured one, and it was far too high for a ferromagnetic iodide."}, "notes": ["These values belong to the calculated collinear order, which may well not be the real one, and another order would have others.", "The couplings are from the energies of collinear orders, with the relaxed crystal held. 21 runs were made, in cells of up to 40 atoms. The k-meshes have 16 to 36 points.", "The model leaves out anisotropy, which can hold a collinear order against a small gain.", "The Curie–Weiss temperature is much rougher than an ordering temperature, and can have the wrong sign where couplings compete.", "A coupling's neighbours are the number of such pairs that an atom of its first site has, on average.", "With the same couplings, quantum spins S would have mean-field and Curie–Weiss temperatures (S + 1)/S times as large as these classical ones.", "With a U the couplings and magnons may still be too strong. Classical spins order too low, which can hide that in the temperature.", "The values leave out spin–orbit coupling.", "The remaining notes are on the crystal's structure and ground state.", "Nd is calculated as trivalent, with its 4f electrons held in the core, so their moment and levels are left out. Its PAW file is pslibrary's, regenerated with an added f projector that was set by agreement with VASP.", "The ground state's band edges weren't searched for again with spin–orbit coupling, so its gap with that may be too wide. VASP's runs for spin–orbit coupling didn't start from the ground state's filling of the orbitals, and with a U they may have ended in others.", "In our tests on oxides, the gap in r²SCAN with a U missed measured ones by 0.5 eV on average, and was about as often too wide as too narrow.", "With spin–orbit coupling a gap in r²SCAN+U is usually too narrow, so it needn't be nearer the real one than the gap without.", "The ground state's values with spin–orbit coupling are our DFT code's without it, plus the changes that VASP finds in r²SCAN+U, since our DFT code can't add it with our PAW files that hold 4f electrons in the core.", "r²SCAN+U can choose the wrong magnetic order, or give one to a crystal that really has none."], "caution": "Some of these results are doubtful; see the notes after them.", "values": {"neel_temperature_without_4f_moments_K": null, "mean_field_temperature_without_4f_moments_K": null, "curie_weiss_temperature_without_4f_moments_K": -22, "model_keeps_the_order": false, "magnon_bandwidth_meV": null, "mean_spins_with_what_they_induce_μB": {"Fe": 4.0}, "chief_couplings": [{"pair": "Fe–Fe", "distance_Å": 5.5, "neighbours": 2, "spins": "opposed", "J_meV": -0.74}, {"pair": "Fe–Fe", "distance_Å": 5.5, "neighbours": 2, "spins": "parallel", "J_meV": -0.19}, {"pair": "Fe–Fe", "distance_Å": 5.52, "neighbours": 2, "spins": "opposed", "J_meV": 0.08}, {"pair": "Fe–Fe", "distance_Å": 5.59, "neighbours": 2, "spins": "parallel", "J_meV": -0.17}, {"pair": "Fe–Fe", "distance_Å": 5.59, "neighbours": 2, "spins": "opposed", "J_meV": -0.07}, {"pair": "Fe–Fe", "distance_Å": 5.63, "neighbours": 2, "spins": "parallel", "J_meV": -0.15}, {"pair": "Fe–Fe", "distance_Å": 7.79, "neighbours": 2, "spins": "opposed", "J_meV": -0.62}, {"pair": "Fe–Fe", "distance_Å": 7.89, "neighbours": 2, "spins": "opposed", "J_meV": -0.93}]}, "structure": {"cell": {"a": 5.519, "b": 5.634, "c": 7.791, "beta": 89.96}, "sites": [["Na", "2a", 0.2443, 0, 0.5005], ["Nd", "2a", 0.2613, 0.0851, 0.0003], ["Fe", "2a", 0.2495, 0.5385, 0.254], ["W", "2a", 0.2453, 0.5333, 0.7325], ["O", "2a", 0.0355, 0.215, 0.2804], ["O", "2a", 0.0741, 0.2455, 0.7169], ["O", "2a", 0.1616, 0.5104, 0.9974], ["O", "2a", 0.3342, 0.56, 0.5079], ["O", "2a", 0.4448, 0.8009, 0.8063], ["O", "2a", 0.4781, 0.8355, 0.1939]], "relaxed_in": "r²SCAN+U (U = 2.5 eV on Fe and 3 eV on W)", "starting_structure": "a calculated one from the Materials Project"}, "ground_state": {"method": "r²SCAN+U", "program": "our DFT code", "energy_above_hull_meV_per_atom": 0, "magnetic_order_without_4f_moments": "antiferromagnetic"}, "notes_on_the_results": {"notes": ["They are fitted to E = −Σ J e·e over pairs of unit vectors, so a positive J favours parallel spins. There are 8 couplings, out to 7.9 Å, which take in those of longer bonds. The fit misses the energies by 0.01 meV per spin, where those energies span 4.6 meV per spin. The 4f spins of Nd are left out, since those electrons are held in the core. So these results are for the other spins alone. In the real crystal the 4f spins couple to those, which can change the order, its temperature and its magnons, most where the other spins' own couplings are weak.", "All of one atom's couplings add up to: Fe +3.55 meV. In such a sum each counts as positive where it favours this order. In the model, parallel spins lie 4.6 meV per spin above this order, with the structure held.", "Cooled in UppASD, the model ends in a spiral or canted state, 0.05 meV per spin below this order. That gain is 2.5% of the cooled state's energy. In that state the Fe–Fe pairs at 5.50 Å that are opposed in this order have a mean cosine of −0.17, and the Fe–Fe pairs at 5.63 Å that are parallel in this order have a mean cosine of −0.94.", "In a classical Monte Carlo (UppASD) the cooled state orders at 8.4 K, against 14 K in mean field. Since that state isn't the collinear order that was calculated, neither of its temperatures is given as a value.", "The remaining notes are on the crystal's structure and ground state.", "The lowest calculated mixture of competing phases rests on the fitted energy of Fe, with which that metal's compounds are usually off by 0.1 eV for each of its atoms, and seldom by over 0.3. Alloys and other metal-rich compounds of Fe are left out in r²SCAN+U, and one of them might lower the mixture."]}, "run_times": {"this_property": ["Our DFT code, r²SCAN+U single point, 20 runs (spin-polarised): from 15 s (20 atoms, 36 k-points) to 37 s (40 atoms, 16 k-points) on 16 vCPUs (AMD EPYC), summing to 9.8 min.", "Our DFT code, r²SCAN+U single point (20 atoms, 36 k-points, spin-polarised): 37 s on 4 vCPUs (AMD EPYC).", "UppASD, classical Heisenberg Monte Carlo temperature scan with the model's ground state (4 spins and 32 couplings per cell, supercells of some thousands of spins): 30 s on 16 vCPUs (AMD EPYC).", "Together these used 2.8 vCPU-hours."]}}